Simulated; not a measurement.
{"formula": "Tc2O5", "space_group": "C2/c", "property": "plasma frequency and Fermi velocity", "method": {"name": "r²SCAN", "program": "The DFT code and BoltzTraP2 26.3.1", "known_error": "In our tests on 28 metals, its plasma frequencies missed the measured ones by 13% in the median and were mostly too high, most of all in the magnets Fe and FeSn, at 1.7 and 2.6 times the measured."}, "notes": ["BoltzTraP2 interpolated the bands from 418 irreducible k-points. The sums over the Fermi surface are at 300 K, without spin–orbit coupling. The plasma frequency is Drude's, unscreened. All electrons are taken to have one mean free path λ, which isn't calculated. Correlations that make electrons heavier are left out.", "These are the figures of the magnetic order that is given, and can change much with that order.", "The remaining notes are on the crystal's structure and ground state.", "Without a U, r²SCAN can turn an insulating oxide or halide with moments into a metal.", "r²SCAN can give a metal moments that are too large, or that the real one lacks, and can choose the wrong order."], "values": {"plasma_frequency_eV": 1.99, "rms_fermi_velocity_1e5_m_per_s": 1.84, "resistivity_times_mean_free_path_1e-16_ohm_m2": 26.2, "lowest_plasma_frequency_eV": 1.21, "highest_plasma_frequency_eV": 2.62, "resistivity_times_mean_free_path_along_best_axis_1e-16_ohm_m2": 16.9, "resistivity_times_mean_free_path_along_worst_axis_1e-16_ohm_m2": 51.2}, "structure": {"cell": {"a": 12.425, "b": 4.73, "c": 5.36, "beta": 102.23}, "sites": [["Tc", "8f", 0.1416, 0.2462, 0.2842], ["O", "4e", 0, 0.3919, 0.25], ["O", "8f", 0.1085, 0.0536, 0.9824], ["O", "8f", 0.2029, 0.4269, 0.6347]], "relaxed_in": "r²SCAN", "starting_structure": "a calculated one from the Alexandria database"}, "ground_state": {"method": "r²SCAN", "program": "dft", "energy_above_hull_meV_per_atom": 18, "magnetic_order": "antiferromagnetic"}, "notes_on_the_results": {"notes": ["The plasma frequency is 2.62 eV at 19° from c, 1.89 at 19° from the normal to the bc plane and 1.21 along b, with a root mean square of 1.99. On their own k-mesh, these sums have 0.49 states per eV and atom at the Fermi level.", "The resistivity times λ is 16.9 × 10⁻¹⁶ Ω m² at 25° from [10−1], 27.7 at 19° from [101] and 51.2 along b, with a harmonic mean of 26.2."]}, "run_times": {"this_property": ["r²SCAN single point with band energies, 3 runs (14 atoms, 672 k-points, spin-polarised): from 54 s (bands at 320 k-points) to 69 s (bands at 152 k-points) on 16 vCPUs (Intel Xeon), summing to 3.0 min.", "BoltzTraP2, band interpolation and Boltzmann transport, 2 runs (14 atoms): 3 s (8 bands, 152 irreducible k-points) and 3 s (10 bands, 418 irreducible k-points) on 4 vCPUs (AMD EPYC).", "Together these used 49 vCPU-minutes."]}}